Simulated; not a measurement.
{"formula": "Sr2AuGe2Si", "space_group": "Fmmm", "property": "electric field gradients and quadrupole couplings", "method": {"name": "r²SCAN", "program": "dft", "known_error": "These runs use's own PAW data, which differ from the ground state's."}, "notes": ["The gradients are for atoms at rest. Vzz is the tensor's principal value of largest size. A coupling is the size of eQVzz/h, for the isotope's tabulated quadrupole moment Q (Stone, IAEA, INDC(NDS)-0833, 2021). A site's number counts its element's sites in the structure's order.", "Spin–orbit coupling is left out, which can move the gradients at and beside Au. In our tests it moved some heavy elements' by next to nothing, and Bi's in Bi₂Se₃ by over half."], "caution": "Some of these results are doubtful; see the notes after them.", "values": {"sites": {"Sr1": {"Vzz_1e21_V_per_m2": 1.32, "asymmetry": 0.54, "isotope": "87Sr", "quadrupole_coupling_size_MHz": 9.72, "highest_NQR_line_MHz": 1.58}, "Sr2": {"Vzz_1e21_V_per_m2": 0.05, "asymmetry": 0.09, "isotope": "87Sr", "quadrupole_coupling_size_MHz": 0.371, "highest_NQR_line_MHz": 0.062}, "Au": {"Vzz_1e21_V_per_m2": 32.3, "asymmetry": 0.28, "Vzz_axis": "along b", "isotope": "197Au", "quadrupole_coupling_size_MHz": 427, "highest_NQR_line_MHz": 217}, "Ge": {"Vzz_1e21_V_per_m2": 5.19, "asymmetry": 0.53, "isotope": "73Ge", "quadrupole_coupling_size_MHz": 24.6, "highest_NQR_line_MHz": 4.0}, "Si": {"Vzz_1e21_V_per_m2": 2.34, "asymmetry": 0.43}}}, "structure": {"cell": {"a": 8.534, "b": 9.311, "c": 14.8}, "sites": [["Sr", "8f", 0.25, 0.25, 0.25], ["Sr", "8h", 0, 0.2501, 0], ["Au", "8i", 0, 0, 0.328], ["Ge", "16n", 0.2454, 0, 0.0835], ["Si", "8i", 0, 0, 0.1646]], "relaxed_in": "r²SCAN", "starting_structure": "a calculated one from the Open Quantum Materials Database"}, "ground_state": {"method": "r²SCAN", "program": "dft", "energy_above_hull_meV_per_atom": 2, "magnetic_order": "none"}, "notes_on_the_results": {"notes": ["By Löwdin's projections in the DFT code, Au's d orbitals hold 9.59 electrons, and dxy + dx²−y² − (dxz + dyz)/2 − dz² is −0.07, with z along the axis of Vzz. These counts move charge from anions to cations, so they compare only between sites with like neighbours, and to about 0.03 electron. A positive imbalance makes Vzz more positive, but uneven p orbitals, which aren't counted, often outweigh it.", "The gradient at Au is less sure than the known error says. Those of linear gold(I) were 11 to 38% too small, and those of square-planar gold(III) up to 1.9 mm/s off, most of all where the measured one is near zero.", "At Sr1, Sr2, Ge and Si, a coarser mesh of k-points may change the gradient by up to a quarter, or by 0.04 × 10²¹ V/m² where it is small."]}, "run_times": {"this_property": ["r²SCAN single point with electric field gradients (12 atoms, 720 k-points): 81 s on 4 vCPUs (Intel Xeon).", "r²SCAN single point with electric field gradients on a coarser k-mesh as a check (12 atoms, 288 k-points): 58 s on 4 vCPUs (Intel Xeon).", "r²SCAN single point (12 atoms, 288 k-points): 41 s on 4 vCPUs (AMD EPYC).", "Together these used 12 vCPU-minutes."]}}